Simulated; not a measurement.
{"formula": "RbUBr6", "space_group": "R-3", "property": "band gap", "method": {"name": "HSE06, without phonons or spin–orbit coupling", "program": "dft", "known_error": "We have no test on such magnets, and in our tests on four magnetic dioxides of actinides HSE06 missed the measured gap by 0.3 eV on average."}, "notes": ["Whether the gap is direct is judged in the zone of the magnetic cell, which is twice as large as the crystal's primitive cell and folds its bands.", "Spin–orbit coupling, which is left out, splits a partly filled f shell, and may change this gap markedly.", "The remaining notes are on the crystal's structure and ground state.", "A partly filled 5f shell has several states in r²SCAN, and a calculation can end in one that is up to 0.1 eV per atom above the lowest, with another gap and another ranking of the magnetic orders. An order of the 5f electrons can distort a crystal far more here than it really does: in our tests it strained a cubic one by 3.5%.", "The ground state's moments on uranium are the spins alone, without the orbital moments that spin–orbit coupling brings. The real moments on uranium, and their order, may be quite different, or they may vanish.", "r²SCAN puts the filled 5f levels of uranium too high and the empty ones too low, so the real gap may be much wider than r²SCAN's, as it was by 1.5 to 2 eV in our tests of three dioxides.", "r²SCAN+rVV10 can choose the wrong magnetic order, or give one to a crystal that really has none."], "values": {"band_gap_eV": 2.86, "gap_type": "direct", "least_direct_gap_eV": 2.86, "band_gap_with_spin_orbit_eV": null}, "structure": {"cell": {"a": 10.16, "c": 9.24}, "sites": [["Rb", "3a", 0, 0, 0], ["U", "3b", 0, 0, 0.5], ["Br", "18f", 0.0565, 0.2362, 0.6709]], "relaxed_in": "r²SCAN+rVV10", "starting_structure": "a calculated one from the Alexandria database"}, "ground_state": {"method": "r²SCAN+rVV10", "program": "dft", "energy_above_hull_meV_per_atom": 0, "band_gap_eV": 1.56, "band_gap_with_spin_orbit_eV": 1.34, "magnetic_order": "antiferromagnetic"}, "notes_on_the_results": {"notes": ["HSE06 with spin–orbit coupling isn't set up here for magnets. The change that the coupling makes in r²SCAN+rVV10 would leave a gap of 2.64 eV, but what it does to this partly filled shell there needn't hold in HSE06.", "The remaining notes are on the crystal's structure and ground state.", "The crystal's relaxation began in space group C2/m with 8 atoms in the primitive cell, and didn't keep that symmetry, though it ended within 0.03 Å of some that it had lacked."]}, "run_times": {"this_property": ["HSE06 single point with band energies, 2 runs (16 atoms, 18 k-points, bands at 8 k-points, spin-polarised): 5.2 to 7.5 min each on 32 vCPUs (AMD EPYC).", "PBEsol+U single point, 2 runs (16 atoms, 9 k-points, spin-polarised): 24 to 36 s each on 4 vCPUs.", "PBEsol+U search for the lowest filling of the orbitals (16 atoms, 9 k-points, spin-polarised, light settings): 25 s on 4 vCPUs (AMD EPYC 9R45).", "Together these used 6.8 vCPU-hours."]}}